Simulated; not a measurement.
{"formula": "Na2Ti3O7", "space_group": "P2_1/m", "property": "the optical frequencies, with the atoms that move in each", "method": {"name": "lattice dynamics at Γ, starting from the crystal as relaxed in SCAN", "program": "VASP 6.6.1", "run_in": "SCAN", "as_run": ["VASP calculated the vibrations at Γ from displacements in SCAN, for the relaxed crystal."], "in_general": "The harmonic frequencies at the zone centre of the primitive cell are calculated in the ground state's own method and magnetic order, for a metal or an insulator. They leave out the longitudinal shift, anharmonicity and the rest of the zone, so they can't show that a crystal is stable. Against 15 or more crystals' measurements, r²SCAN's and HSE06's highest frequency was typically 2 or 3% off, more if soft. Our DFT code gives the force constants, or VASP the forces on displaced atoms, from which our own scripts take them. The scripts impose the crystal's symmetry and the acoustic sum rule, and find the modes."}, "notes": ["VASP calculated the vibrations at Γ from displacements in SCAN, for the relaxed crystal."], "values": {"lowest_optical_vibration_at_Γ_in_cm⁻¹": 66, "highest_vibration_at_Γ_without_the_longitudinal_shift_in_cm⁻¹": 918}, "structure": {"cell": {"a": 8.513, "b": 3.778, "c": 9.113, "beta": 101.73}, "sites": [["Na", "2e", -0.0018, 0.25, 0.159], ["Na", "2e", 0.1819, 0.25, 0.5846], ["Ti", "2e", 0.5311, 0.25, 0.2803], ["Ti", "2e", 0.6477, 0.25, 0.9852], ["Ti", "2e", 0.7505, 0.25, 0.6766], ["O", "2e", 0.3027, 0.25, 0.3169], ["O", "2e", 0.415, 0.25, 0.0438], ["O", "2e", 0.5153, 0.25, 0.7533], ["O", "2e", 0.6501, 0.25, 0.4628], ["O", "2e", 0.7195, 0.25, 0.1878], ["O", "2e", 0.8265, 0.25, 0.9088], ["O", "2e", 0.9459, 0.25, 0.6533]], "relaxed_in": "SCAN", "starting_structure": "a measured one from the Crystallography Open Database"}, "notes_on_the_results": {"notes": ["Optical vibrations at Γ in cm⁻¹, each with the element that has the largest share of its kinetic energy: 66 (87% Na), 68 (91% Na), 101 (35% Na), 114 (60% Ti), 114 (78% Na), 118 (82% Na), 118 (90% Na), 119 (54% Na), 141 (70% Na), 147 (41% O), 151 (68% Na), 154 (55% O), 157 (54% O), 171 (37% Ti), 175 (74% Ti), 195 (50% Na), 197 (59% Ti), 199 (68% Ti), 205 (58% Na), 219 (47% Na), 222 (77% O), 228 (76% O), 233 (43% Na), 236 (34% Na), 236 (63% O), 254 (62% O), 258 (66% O), 260 (66% O), 261 (35% Na), 280 (68% O), 283 (51% Ti), 285 (51% Ti), 288 (80% O), 292 (56% O), 293 (78% O), 298 (72% O), 303 (74% O), 311 (53% O), 317 (81% O), 319 (53% O), 335 (73% O), 347 (49% Ti), 353 (87% O), 387 (84% O), 387 (78% O), 400 (95% O), 411 (73% O), 439 (87% O), 448 (89% O), 468 (95% O), 481 (89% O), 486 (90% O), 487 (84% O), 501 (85% O), 525 (93% O), 552 (74% O), 563 (77% O), 580 (72% O), 582 (96% O), 626 (98% O), 649 (99% O), 671 (67% O), 691 (69% O), 722 (89% O), 748 (89% O), 826 (79% O), 848 (81% O), 895 (77% O), 918 (82% O). In a polar crystal these are the transverse frequencies.", "Each element's frequency in cm⁻¹, if one of its atoms moved in every primitive cell, all in step, with the other atoms held, as a root mean square over sites and directions: Na 172, Ti 357 and O 471. That leaves out the forces between an atom and its own copies, the nearest 3.8 Å away, so an atom that moved alone could be far faster. The root mean square of all the frequencies at Γ, with the three acoustic ones as zero, is 408 cm⁻¹."]}, "run_times": {"this_calculation": ["VASP, SCAN forces in one displaced cell for Γ phonons, 48 runs (24 atoms, 36 k-points): 2.3 to 11 min each on 16 vCPUs, summing to 3.1 h."]}}